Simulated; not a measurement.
{"formula": "C9H10CeNO12", "space_group": "P-1", "property": "Bader charges", "method": {"name": "r²SCAN+rVV10, with Bader's analysis of the density", "program": "our DFT code", "known_error": "In our tests on over 100 crystals, our DFT code's and VASP's mean charges of an element differed by 0.01 e in the median, and by about 0.3 e at most, in perchlorates, where our DFT code's match a calculation with all the electrons."}, "notes": ["Sites are numbered by element in the order of the structure's list, and are given only where an element's atoms differ by 0.05 e or more.", "A Bader charge is not an oxidation state: in a salt it's usually smaller, and in an alloy it also counts how the atoms share the space.", "Our own script averages the atoms' charges, and gives any maximum of the density on a bond between two like atoms of a non-metal or metalloid to those atoms.", "The remaining notes are on the crystal's structure and ground state.", "r²SCAN leaves the 4f electron of trivalent Ce at the Fermi level, which can make an insulator a metal. A partly filled 4f shell has several states in r²SCAN, and a calculation can end in one that is up to 0.1 eV per atom above the lowest.", "Beside the open 4f shell of trivalent Ce, Eu or Yb, the gap in r²SCAN+rVV10 usually opens at the 4f levels, and was 4 to 8 times too narrow in our tests on five oxides.", "r²SCAN+rVV10 can choose the wrong magnetic order, or give one to a crystal that really has none."], "caution": "Some of these results are doubtful; see the notes after them.", "values": {"mean_charges_e": null}, "structure": {"cell": {"a": 8.209, "b": 8.991, "c": 9.442, "alpha": 97.27, "beta": 115.79, "gamma": 93.74}, "sites": [["N", "2i", 0.2249, 0.0817, 0.4724], ["H", "2i", 0.0826, 0.7347, 0.0549], ["H", "2i", 0.0972, 0.3195, 0.9414], ["H", "2i", 0.1166, 0.509, 0.6775], ["H", "2i", 0.2298, 0.6004, 0.8518], ["H", "2i", 0.3219, 0.7618, 0.7186], ["H", "2i", 0.3192, 0.0705, 0.0754], ["H", "2i", 0.3928, 0.7161, 0.0996], ["H", "2i", 0.4026, 0.4772, 0.1499], ["H", "2i", 0.4849, 0.498, 0.3306], ["H", "2i", 0.458, 0.3425, 0.9427], ["Ce", "2i", 0.1705, 0.3043, 0.3058], ["C", "2i", 0.1723, 0.2537, 0.6598], ["C", "2i", 0.2162, 0.101, 0.6109], ["C", "2i", 0.2242, 0.9943, 0.8524], ["C", "2i", 0.2507, 0.9873, 0.7045], ["C", "2i", 0.271, 0.9535, 0.421], ["C", "2i", 0.2868, 0.9492, 0.2686], ["C", "2i", 0.2964, 0.8528, 0.6503], ["C", "2i", 0.308, 0.8342, 0.5066], ["C", "2i", 0.3519, 0.684, 0.4511], ["O", "2i", 0.0426, 0.3125, 0.0143], ["O", "2i", 0.0925, 0.9161, 0.8474], ["O", "2i", 0.1238, 0.6011, 0.7494], ["O", "2i", 0.1763, 0.2816, 0.7937], ["O", "2i", 0.1407, 0.3442, 0.5609], ["O", "2i", 0.2213, 0.5794, 0.3913], ["O", "2i", 0.2858, 0.075, 0.2198], ["O", "2i", 0.3026, 0.8262, 0.2021], ["O", "2i", 0.35, 0.0768, 0.9812], ["O", "2i", 0.4188, 0.6293, 0.0426], ["O", "2i", 0.4214, 0.4192, 0.2357], ["O", "2i", 0.4866, 0.3302, 0.5242]], "relaxed_in": "r²SCAN+rVV10", "starting_structure": "a measured one from the Crystallography Open Database"}, "ground_state": {"method": "r²SCAN+rVV10", "program": "our DFT code", "energy_above_hull_meV_per_atom": 106, "magnetic_order": "antiferromagnetic", "kind_of_order_is_decided_in_this_method": false}, "notes_on_the_results": {"notes": ["A run for this analysis departs from the ground state's: a moment differs by 1.84 μB. So one of the two isn't converged, or they are in different states. For that reason its figures, which follow, don't count as the crystal's values.", "Bader charges, in e, as each element's mean: N −1.32, H +0.59, Ce +2.33, C +0.91 and O −1.26.", "Where an element's atoms differ, their charges by site are: H1 +0.63, H2 +0.65, H3 +0.64, H4 +0.64, H5 +0.15, H6 +0.66, H7 +0.64, H8 +0.63, H9 +0.62, H10 +0.62, C1 +1.77, C2 +0.58, C3 +1.75, C4 −0.02, C5 +0.57, C6 +1.75, C7 +0.02, C8 −0.01, C9 +1.81, O1 −1.26, O2 −1.25, O3 −1.27, O4 −1.27, O5 −1.26, O6 −1.26, O7 −1.26, O8 −1.27, O9 −1.23, O10 −1.24, O11 −1.25 and O12 −1.28.", "The atoms' regions have mean volumes, in Å³, of: N 12.2, H 2.1, Ce 16.8, C 7.0 and O 16.3.", "The remaining notes are on the crystal's structure and ground state.", "The crystal's relaxation moved far from the starting structure.", "The magnetic order is undecided, since the lowest states are too close to rank with confidence."]}, "run_times": {"this_property": ["Our DFT code, r²SCAN+rVV10 single point with Bader charges, with its SCF unconverged (66 atoms, 72 k-points, spin-polarised): 19 min on 16 vCPUs (AMD EPYC).", "Our DFT code, r²SCAN+rVV10 single point with Bader charges (66 atoms, 72 k-points, spin-polarised): 24 min on 32 vCPUs (AMD EPYC).", "Together these used 18 vCPU-hours."]}}